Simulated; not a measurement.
{"formula": "In2TeSe2", "space_group": "I4_1md", "property": "large polarons", "method": {"name": "r²SCAN+rVV10, by Fröhlich's model and Feynman's solution of it, from the band masses, the Born charges and the vibrations at Γ, with the response to a field in r²SCAN", "program": "dft", "known_error": "In our tests on six simple semiconductors and halides, the electrons' coupling lay within 20% of the value that follows from measurements in five (listed by Devreese, arXiv:cond-mat/0004497) and was half of it in CuCl (whose measured phonon we took from memory), and holes, edges of d or f bands and compounds of Pb, Bi or Po weren't tested."}, "notes": ["Spin–orbit coupling is left out. Where the edge is made of the p, d or f levels of In or Te or Se, it can change a mass severalfold, and the other values change with the mass.", "Masses are in electron masses, at the polar phonons' energy from each band edge, and α is the Fröhlich coupling. The model leaves out short-range forces, which can trap a carrier whatever its α.", "The remaining notes are on the crystal's structure and ground state.", "The gap in r²SCAN+rVV10 is typically 20 to 30% too narrow, by our tests.", "With spin–orbit coupling a gap in r²SCAN+rVV10 is usually too narrow, so it needn't be nearer the real one than the gap without."], "values": {"electron_frohlich_coupling": 0.65, "electron_polaron_binding_meV": 13, "electron_polaron_mass_m_e": 0.21, "hole_frohlich_coupling": 1.53, "hole_polaron_binding_meV": 30, "hole_polaron_mass_m_e": 1.9, "mean_longitudinal_polar_phonon_meV": 19}, "structure": {"cell": {"a": 7.698, "c": 11.449}, "sites": [["In", "8b", 0, 0.23, 0], ["Te", "4a", 0, 0, 0.5946], ["Se", "8b", 0, 0.2457, 0.2263]], "relaxed_in": "r²SCAN+rVV10", "starting_structure": "a calculated one, made by putting other elements into a structure from the Materials Project or the Crystallography Open Database and relaxing it with the learned potential PET-OMat"}, "ground_state": {"method": "r²SCAN+rVV10", "program": "dft", "energy_above_hull_meV_per_atom": 7, "magnetic_order": "none"}, "notes_on_the_results": {"notes": ["ε∞ is 5.95 and ε₀ is 8.78, and 1/ε∞ − 1/ε₀, as a mean over directions, is 0.0537. The longitudinal polar modes that screen most lie between 5 and 29 meV. One mean stands for them only roughly.", "Electrons, at Γ: the conductivity mass is 0.19, and α uses ⟨√m⟩² = 0.19. Summed over the polar modes, α is 0.65, and with a mean phonon of 19 meV the length √(ħ/2mω) is 32.1 Å. The polaron is bound by 12.7 meV, and its mass is 0.21.", "Holes, at Γ: the conductivity mass is 1.4, and α uses ⟨√m⟩² = 1.1, over 2 bands. Summed over the polar modes, α is 1.53, and with a mean phonon of 19 meV the length √(ħ/2mω) is 13.6 Å. The polaron is bound by 30.1 meV, and its mass is 1.9. With the band's anisotropy, the coupling is taken to add to the polaron's mass as α = 1.69 would in a round band. The bands' mixing, which is left out, would make the polaron heavier. By direction and band, the masses run from about 0.20 to 2.9 or more, so one mass stands for them only roughly."]}, "run_times": {"this_property": ["r²SCAN+rVV10 finite-difference Γ-point phonons with their ground state (10 atoms, 75 k-points): 5.5 min on 16 vCPUs (Intel Xeon).", "r²SCAN DFPT permittivity and Born charges with their ground state (10 atoms, 75 k-points, 144-point k-mesh for the field's response in a reduced basis): 2.8 min on 16 vCPUs (AMD EPYC).", "r²SCAN+rVV10 single point with band energies (10 atoms, 3×3×3 k-mesh, bands at 49 k-points): 12 s on 16 vCPUs (AMD EPYC).", "Together these used 2.3 vCPU-hours."]}}